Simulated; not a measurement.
{"formula": "BaLa4Te5", "space_group": "C2/m", "property": "electric field gradients and quadrupole couplings", "method": {"name": "r²SCAN+rVV10", "program": "dft", "known_error": "In our tests on 74 crystals, 83 quadrupole couplings of various elements lay typically 10% from the measured ones, and within 25% four times in five, though small ones can be far off."}, "notes": ["The gradients are for atoms at rest. Vzz is the tensor's principal value of largest size. A coupling is the size of eQVzz/h, for the isotope's tabulated quadrupole moment Q (Stone, IAEA, INDC(NDS)-0833, 2021). A site's number counts its element's sites in the structure's order.", "Spin–orbit coupling is left out, which can move the gradients at and beside Te. In our tests it moved some heavy elements' by next to nothing, and Bi's in Bi₂Se₃ by over half."], "caution": "Some of these results are doubtful; see the notes after them.", "structure": {"cell": {"a": 15.403, "b": 4.623, "c": 11.361, "beta": 119.55}, "sites": [["Ba", "2a", 0, 0, 0], ["La", "4i", 0.2005, 0, 0.7891], ["La", "4i", 0.4044, 0, 0.5998], ["Te", "2c", 0, 0, 0.5], ["Te", "4i", 0.2015, 0, 0.3105], ["Te", "4i", 0.3902, 0, 0.1028]], "relaxed_in": "r²SCAN+rVV10", "starting_structure": "a calculated one from the Alexandria database"}, "values": {"sites": {"Ba": {"Vzz_1e21_V_per_m2": 1.38, "asymmetry": 0.23, "isotope": "137Ba", "quadrupole_coupling_size_MHz": 7.9, "highest_NQR_line_MHz": 3.98}, "La1": {"Vzz_1e21_V_per_m2": 1.36, "asymmetry": 0.12, "Vzz_axis": "towards a neighbouring Te", "isotope": "139La", "quadrupole_coupling_size_MHz": 6.8, "highest_NQR_line_MHz": 1.45}, "La2": {"Vzz_1e21_V_per_m2": -0.52, "asymmetry": 0.61, "Vzz_axis": "at 30° to its shortest bond (to Te)", "isotope": "139La", "quadrupole_coupling_size_MHz": 2.59, "highest_NQR_line_MHz": 0.533}, "Te1": {"Vzz_1e21_V_per_m2": 0.27, "asymmetry": 0.77}, "Te2": {"Vzz_1e21_V_per_m2": -2.92, "asymmetry": 0.27}, "Te3": {"Vzz_1e21_V_per_m2": 3.59, "asymmetry": 0.17}}}, "ground_state": {"method": "r²SCAN+rVV10", "program": "dft", "energy_above_hull_meV_per_atom": 22, "magnetic_order": "none"}, "notes_on_the_results": {"notes": ["At La1, a coarser mesh of k-points changes the gradient by 5%.", "At La2, a coarser mesh of k-points changes the gradient by 11%.", "At Ba, Te1, Te2 and Te3, a coarser mesh of k-points may change the gradient by up to a quarter, or by 0.04 × 10²¹ V/m² where it is small."]}, "run_times": {"this_property": ["r²SCAN+rVV10 single point with electric field gradients, 2 runs (10 atoms): 28 s (540 k-points) and 48 s (1,152 k-points) on 16 vCPUs (AMD EPYC)."]}}